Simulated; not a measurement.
{"formula": "TaNb", "space_group": "Fd-3m", "property": "Bader charges", "method": {"name": "r²SCAN, with Bader's analysis of the density", "program": "our DFT code", "known_error": "In our tests on over 100 crystals, our DFT code's and VASP's mean charges of an element differed by 0.01 e in the median, and by about 0.3 e at most, in perchlorates, where our DFT code's match a calculation with all the electrons."}, "notes": ["A Bader charge is not an oxidation state: in a salt it's usually smaller, and in an alloy it also counts how the atoms share the space.", "Our own script averages the atoms' charges, and gives any maximum of the density on a bond between two like atoms of a non-metal or metalloid to those atoms.", "Electrons between the atoms, as in an electride, count as an atom's unless the density has a maximum there.", "The values leave out spin–orbit coupling."], "values": {"mean_charges_e": {"Ta": -0.18, "Nb": 0.18}, "mean_basin_volumes_Å3": {"Ta": 19.0, "Nb": 17.1}}, "structure": {"origin_choice": 2, "cell": {"a": 6.61}, "sites": [["Ta", "8a", 0.125, 0.125, 0.125], ["Nb", "8b", 0.375, 0.375, 0.375]], "relaxed_in": "r²SCAN", "starting_structure": "a calculated one from the Open Quantum Materials Database"}, "ground_state": {"method": "r²SCAN", "program": "our DFT code", "energy_above_hull_meV_per_atom": 10, "magnetic_order": "none"}, "run_times": {"this_property": ["Our DFT code, r²SCAN single point with Bader charges (4 atoms, 14×14×14 k-mesh): 20 s on 4 vCPUs (Intel Xeon)."]}}